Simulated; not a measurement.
{"property": "core-level binding energies and their shifts (XPS)", "surface": "bare monoclinic HfO₂(-111)", "species": "SiH3(NiPr2) ((diisopropylamino)silane), after a reaction on the surface. It is split into C6H16NSi (bonded to the surface's O) and H (bonded to the surface's Hf). Within the adsorbate 1 Si–H bond opened.", "structure_from": "r²SCAN+rVV10 in our DFT code relaxed it, after a search with a learned potential. That search was for the whole adsorbate and met this product on the way, so other products may lie lower, and the barrier to it wasn't calculated. In that functional it lies at -1.86 eV from the clean slab and the free adsorbate.", "series": ["Core levels of the products of the adsorption of the monoaminosilanes on bare monoclinic HfO₂(-111), changing the amino group", "Core levels of the products of the adsorption of SiH3(NiPr2) on bare oxides, changing the oxide", "Core levels of the products of the adsorption of SiH3(NiPr2) on monoclinic HfO₂(-111), changing how the surface is ended"], "slab": "The slab was cut from the bulk crystal, with 3 trilayers, of which the lowest is held. Its back is bare and relaxed. Here its cell has 72 O, 36 Hf, Si, 17 H, 6 C and N in all, on 1.31 nm², which makes 0.76 of the added species per nm².", "definition": "A binding energy is the energy that takes one electron out of that atom's core shell, with the other electrons relaxed and the nuclei held, as in the main line of an X-ray photoelectron spectrum (XPS). It counts from the clean face's vacuum level, with the substrate's own lines held where they are on the clean face, as spectra are aligned in practice. A measured spectrum counts from the sample's Fermi level, and so lies several eV lower, so it's the distances between the lines here, the substrate's included, that compare with one. A shift is this line less the other, so that a positive one is a higher binding energy. Its initial-state part is the change in the depth of the shell's Kohn–Sham level without a hole, and its final-state part is the rest, which is negative where the hole is better screened. Satellites, multiplets and vibrations are left out.", "method": "Plane-wave PAW DFT in VASP 6.6.1, in r²SCAN, HSE06 and PBEsol, all on that one structure, with a cutoff of 450 eV, real-space projectors, Gaussian smearing of 0.05 eV, the Γ point, and the Coulomb kernel cut off across the vacuum. The PAW files are O, Hf_sv_GW, Si_GW, H, C and N_GW. Each energy is the difference of two self-consistent total energies, with and without the hole (ΔSCF). The hole is spherical and has no spin, and the rest of the core is frozen. The runs have no spin. The electron leaves the slab. Our own classical correction turns the thin slab, with a hole in every cell, into a thick solid with one hole. It treats the hole as a charge in a layered dielectric (after Komsa and Pasquarello, Phys. Rev. Lett. 110, 095505, 2013), whose permittivity is the slab's own answer to a field in r²SCAN. With a hole the bands' fillings are held, with few or no empty bands, so VASP's warnings of too few bands and of their order are expected. The energy is minimised until a step gains under 3 meV, or for at most 16 steps (twice, if those still gain over 30), in PBEsol from the ground state's orbitals, and then in each other functional from the last one's. That aims at the state which grows out of the ground state, though where the hole pulls an empty level down, electrons can drift into it. Charges are Bader's, from critic2, and count the hole's own. They're only a rough guide to a shift, since a hole makes its atom's basin swell, and the border between two atoms of one element moves easily. So a species' gain of Bader electrons overstates what the hole draws from the slab, most of all where its atom is bonded to the surface. A bond here is a distance within about 0.4 Å of the sum of two covalent radii. For H that is 0.3 Å, so a line's fragment may be named without an H that bridges to the surface.", "scale": "The calculation gives only differences, so each functional is made to match one measured line of each element, which no shift depends on: Si 2p3/2 at 107.1 eV in SiH4 gas (our estimate from the 107.3 eV that Ozaki et al., 2016 give for Si 2p, which we take for the doublet's centre); N 1s at 405.52 eV in NH3 gas (as given by Jana and Herbert, 2023); C 1s at 290.84 eV in CH4 gas (as given by Wang and Chong, 2025); O 1s at 539.9 eV in H2O gas (as given by Ozaki et al., 2016); Hf 4f7/2 at 14.2 eV from the Fermi level in hafnium (as given by the X-Ray Data Booklet), with HSE06 made to match r²SCAN on HfCl4 gas instead. ", "known_errors": "Our lab check was on OH, water and small molecules on oxides, half of them on TiO₂. r²SCAN missed 14 measured shifts between two lines of one element in one sample by 0.30 eV on average, or 11% of their mean size (HSE06 by 0.31 eV and PBEsol by 0.29 eV), and by 1.1 at most, and had the right sign in 14 of the 14 of 0.2 eV or more. It missed 4 distances between lines of unlike elements by 0.34 eV on average, or 0.16% (HSE06 by 0.26 eV and PBEsol by 0.53 eV), and by 0.5 at most. That met our own marks. It had no case like this one, with such a species on this sort of substrate, so these values' errors may be larger. A transition metal's own line in a compound is less sure: r²SCAN missed 6 measured shifts of Ti, Cr, Fe and Co between gases by 0.45 eV on average, or 18% (HSE06 by 0.30 eV). The scale of Hf is set in a metallic crystal, and carries over to other materials less well. On such scales r²SCAN's binding energies of gases were off from measurements by -0.1 to +0.1 eV for Sn, -1.2 to -0.3 eV for Ti, -1.1 to -0.3 eV for Cr, +0.3 to +0.4 eV for Fe and +0.2 to +0.9 eV for Co (at most 0.3%), and no other element was tested. A distance between such a line and another element's has that error too, and shifts between like compounds should be surer. On the molecules by which we chose the PAW files, r²SCAN's shifts differed on average from those of all-electron PySCF, whose whole core relaxes, by 0.18 eV for Si (7%; 6 molecules; 0.11 eV in the final-state part alone), 0.04 eV for N (1%; 8 molecules; 0.02 eV in the final-state part alone), 0.05 eV for C (1%; 10 molecules; 0.03 eV in the final-state part alone), 0.03 eV for O (2%; 8 molecules; 0.05 eV in the final-state part alone) and 0.04 eV for Hf (2%; 3 molecules; 0.25 eV in the final-state part alone). In tests on a few insulators and semiconductors, a line moved by 0.03 eV on average and 0.16 at most with the holes twice as far apart, at the same coverage (21 holes, in PBEsol); by 0.03 eV on average and 0.10 at most with a thicker slab (9 holes, in PBEsol); by 0.01 eV on average and 0.08 at most with a finer k-mesh (15 holes, in PBEsol); by 0.03 eV on average and 0.13 at most with a cutoff of 600 eV and exact projectors (9 holes, in r²SCAN). Between our thin slabs of one compound, the distance of the substrate's own lines from each other varies by up to about 0.4 eV (0.7 in SrTiO₃). No shift of a surface species from a free molecule was checked against measurements, and such a one also has the error of the face's vacuum level. The lines are for this coverage, and include the field of the species in the other cells. In three PBEsol tests outside metals, a quarter of the coverage moved a line by 0.14 to 0.37 eV, or 14 to 27% of the species' change to the vacuum level. A line also depends on its structure: bonds 0.02 Å shorter moved one molecule's Hf 4f by 0.22 eV.", "substrate": {"about": "Its own lines are of a hole on one atom near the clean slab's middle, which is only 4 Å under its outermost atoms, moved by their initial-state shifts to the mean of that element's atoms there.", "binding_energy_eV": {"Hf 4f7/2": {"r²SCAN": 21.57, "HSE06": 21.54, "PBEsol": 21.24}, "O 1s": {"r²SCAN": 535.48, "HSE06": 535.48, "PBEsol": 535.65}}, "standard_deviation_of_those_atoms'_levels_in_r²SCAN_eV": {"Hf": 0.1, "O": 0.33}, "electronic_permittivity_in_the_slab's_middle_in_r²SCAN": 4.5, "change_of_the_vacuum_level_from_the_clean_face's_in_r²SCAN_eV": -0.69}, "lines": [{"line": "Si 2p3/2", "atom": "Si1", "which_is": "Si in C6H16NSi, bonded to 2 H and N, and to O of the surface", "atoms_like_it_with_itself": 1, "bond_lengths_ang": {"H": [1.48, 1.5], "N": [1.73], "surface O": [1.65]}, "height_over_the_clean_face's_outermost_heavy_atom_ang": 1.4, "binding_energy_eV": {"r²SCAN": 106.64, "HSE06": 106.7, "PBEsol": 106.51}, "shifts": [{"from": "free SiH3(NiPr2)'s Si bonded to 3 H and N", "eV": {"r²SCAN": 0.23, "HSE06": 0.26, "PBEsol": 0.13}, "initial-state_part_in_r²SCAN_eV": 1.45, "final-state_part_in_r²SCAN_eV": -1.22}], "in_r²SCAN": {"bader_charge_without_and_with_the_hole_e": [2.89, 2.49], "species'_gain_of_bader_electrons_with_the_hole": 0.29, "correction_for_the_hole's_images_already_included_eV": 2.67}}, {"line": "N 1s", "atom": "N2", "which_is": "N in C6H16NSi, bonded to 2 C and Si", "atoms_like_it_with_itself": 1, "bond_lengths_ang": {"C": [1.48, 1.49], "Si": [1.73]}, "height_over_the_clean_face's_outermost_heavy_atom_ang": 2.2, "binding_energy_eV": {"r²SCAN": 403.6, "HSE06": 403.65, "PBEsol": 403.73}, "shifts": [{"from": "free SiH3(NiPr2)'s N bonded to 2 C and Si", "eV": {"r²SCAN": -0.03, "HSE06": -0.01, "PBEsol": -0.08}, "initial-state_part_in_r²SCAN_eV": 1.18, "final-state_part_in_r²SCAN_eV": -1.21}], "in_r²SCAN": {"bader_charge_without_and_with_the_hole_e": [-1.54, -1.33], "species'_gain_of_bader_electrons_with_the_hole": 0.15, "correction_for_the_hole's_images_already_included_eV": 2.78}}, {"line": "C 1s", "atom": "C3", "which_is": "C in C6H16NSi, bonded to H, N and 2 C", "atoms_like_it_with_itself": 2, "bond_lengths_ang": {"H": [1.09], "N": [1.48], "C": [1.53, 1.53]}, "height_over_the_clean_face's_outermost_heavy_atom_ang": 2.3, "binding_energy_eV": {"r²SCAN": 291.13, "HSE06": 291.2, "PBEsol": 291.14}, "shifts": [{"from": "free SiH3(NiPr2)'s C bonded to H, N and 2 C", "eV": {"r²SCAN": -0.23, "HSE06": -0.21, "PBEsol": -0.29}, "initial-state_part_in_r²SCAN_eV": 0.8, "final-state_part_in_r²SCAN_eV": -1.03}], "in_r²SCAN": {"bader_charge_without_and_with_the_hole_e": [0.43, -0.71], "species'_gain_of_bader_electrons_with_the_hole": 0.11, "correction_for_the_hole's_images_already_included_eV": 2.81}}, {"line": "C 1s", "atom": "C4", "which_is": "C in C6H16NSi, bonded to 3 H and C", "atoms_like_it_with_itself": 4, "bond_lengths_ang": {"H": [1.09, 1.09, 1.09], "C": [1.52]}, "height_over_the_clean_face's_outermost_heavy_atom_ang": 2.5, "binding_energy_eV": {"r²SCAN": 290.05, "HSE06": 290.09, "PBEsol": 290.02}, "shifts": [{"from": "free SiH3(NiPr2)'s C bonded to 3 H and C", "eV": {"r²SCAN": -0.25, "HSE06": -0.23, "PBEsol": -0.32}, "initial-state_part_in_r²SCAN_eV": 0.76, "final-state_part_in_r²SCAN_eV": -1.01}], "in_r²SCAN": {"bader_charge_without_and_with_the_hole_e": [0.02, -1.09], "species'_gain_of_bader_electrons_with_the_hole": 0.09, "range_of_the_like_atoms'_initial-state_shifts_from_this_one_eV": [-0.04, 0.22], "correction_for_the_hole's_images_already_included_eV": 2.83}}, {"line": "O 1s", "atom": "O5", "which_is": "surface O bonded to 2 Hf, and to Si of the species", "atoms_like_it_with_itself": 1, "bond_lengths_ang": {"Hf": [2.16, 2.19], "species Si": [1.65]}, "height_over_the_clean_face's_outermost_heavy_atom_ang": 0.1, "binding_energy_eV": {"r²SCAN": 536.52, "HSE06": 536.5, "PBEsol": 536.56}, "shifts": [{"from": "the substrate's own line", "eV": {"r²SCAN": 1.03, "HSE06": 1.01, "PBEsol": 0.91}, "initial-state_part_in_r²SCAN_eV": 0.42, "final-state_part_in_r²SCAN_eV": 0.61}], "in_r²SCAN": {"bader_charge_without_and_with_the_hole_e": [-1.5, -0.89], "correction_for_the_hole's_images_already_included_eV": 2.51}}, {"line": "Hf 4f7/2", "atom": "Hf6", "which_is": "surface Hf bonded to H and 6 O", "atoms_like_it_with_itself": 1, "bond_lengths_ang": {"H": [1.95], "O": [2.05, 2.13, 2.17, 2.18, 2.2, 2.24]}, "height_over_the_clean_face's_outermost_heavy_atom_ang": -1.3, "binding_energy_eV": {"r²SCAN": 21.3, "HSE06": 21.25, "PBEsol": 20.99}, "shifts": [{"from": "the substrate's own line", "eV": {"r²SCAN": -0.27, "HSE06": -0.28, "PBEsol": -0.25}, "initial-state_part_in_r²SCAN_eV": -0.27, "final-state_part_in_r²SCAN_eV": 0.0}], "in_r²SCAN": {"bader_charge_without_and_with_the_hole_e": [2.56, 2.64], "correction_for_the_hole's_images_already_included_eV": 2.32}}], "agreement_of_the_functionals": {"shifts_whose_sign_they_agree_on": 5, "shifts_whose_sign_they_disagree_on": 0, "other_shifts_within_0.1_eV_of_zero_in_one_or_more": 1, "their_mean_span": "0.09 eV, or 26% of the shifts' mean size"}, "clean_face's_top_atoms'_binding_energies_in_r²SCAN_eV": ["O bonded to 2 Hf, 0.0 Å deep: 534.35", "Hf bonded to 6 O, 1.4 Å deep: 21.67", "O bonded to 3 Hf, 0.5 Å deep: 535.17", "Hf bonded to 7 O, 1.4 Å deep: 21.33", "O bonded to 4 Hf, 2.2 Å deep: 535.37", "O bonded to 3 Hf, 1.0 Å deep: 535.04", "O bonded to 3 Hf, 2.5 Å deep: 535.28"], "structure": {"about": "In Å, with z along the outward normal. The atoms with lines are numbered, and the rest of the species and the slab's nearest atoms follow.", "cell_ang": [[11.87, 0.0, 0.0], [-4.945, 11.033, 0.0], [0.0, 0.0, 24.0]], "atoms": ["Si1 0.00 0.00 0.00", "N2 -1.25 0.94 0.74", "C3 -2.60 0.36 0.89", "C4 -0.16 3.15 1.01", "O5 0.50 0.77 -1.36", "Hf6 1.57 -3.22 -2.77", "H -0.60 -1.34 -0.32", "H 1.18 -0.19 0.87", "C -3.70 1.34 0.50", "C -2.88 -0.22 2.28", "C -0.92 2.02 1.70", "C -0.14 1.55 2.93", "H -3.84 2.14 1.22", "H -3.47 1.83 -0.45", "H -4.66 0.82 0.40", "H -2.65 -0.47 0.18", "H -2.90 0.55 3.05", "H -2.14 -0.97 2.55", "H -3.86 -0.71 2.28", "H -1.87 2.43 2.04", "H 0.88 1.27 2.66", "H -0.61 0.68 3.40", "H -0.08 2.35 3.67", "H -0.77 3.58 0.21", "H 0.08 3.94 1.72", "H 0.78 2.79 0.58", "H 1.95 -2.04 -1.27", "O -0.35 -3.75 -2.31", "O 2.81 -1.71 -3.64", "Hf 1.71 0.05 -3.00", "O 1.96 -5.27 -3.36", "O 3.57 -3.78 -2.12", "Hf -1.07 1.89 -2.41", "O 0.32 -1.43 -3.06", "O 1.16 -3.38 -4.96", "O 2.79 -11.03 -2.08", "O 2.81 -7.30 -1.92", "O -0.01 1.19 -3.92", "Hf -1.60 -2.06 -2.66", "O 0.33 3.47 -2.30", "O -0.24 -8.83 -2.71", "Hf 0.86 -10.64 -2.92", "O 3.50 0.09 -1.93", "O -1.00 -11.15 -2.32", "O 2.62 2.04 -3.39", "O -2.81 1.97 -3.61", "Hf 0.94 -7.14 -2.90", "Hf 4.03 -5.75 -2.62", "Hf 4.60 -1.85 -2.31", "Hf 2.45 -1.80 -5.74"]}, "run_times": ["the ground state of a slab in VASP, in PBEsol and then r²SCAN and then HSE06, with its answer to a field (133 atoms): 4,247 s on 16 vCPUs (Intel Xeon).", "a core hole of a slab in VASP, in PBEsol and then r²SCAN and then HSE06, 6 runs (133 atoms): 1,807 to 2,740 s each on 16 vCPUs (AMD EPYC, Intel Xeon)."]}